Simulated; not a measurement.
{"formula": "Zr3Rh3Zn2", "space_group": "P6_3/mcm", "property": "orbital make-up of the electronic states", "method": {"name": "r²SCAN, with Löwdin's projections of the states", "program": "our DFT code", "known_error": "In our tests on 61 crystals, our DFT code and VASP agreed within 0.05 eV on a centre and 1 point on a share nine times in ten, but another choice of orbitals often changes a share by 10 to 60% of itself, and typically moves a centre by 0.1 eV, or by 0.3 for an early metal's d and 0.7 for a metal's p."}, "notes": ["Our DFT code projects the states on free atoms' orbitals, made orthogonal by Löwdin's method, and our own script averages over energy, so counts and shares are approximate.", "A shell's centre is the mean energy of the middle 80% of its filled states, over all its element's atoms, and its marks are the means around their 10% and 90% points. Its count includes its share of the bonds, so a formally empty shell has one too.", "In our tests against measurement (in arXiv:1505.05245 and arXiv:2007.11150), r²SCAN put the d states of Zn and Cd 1.6 to 3.2 eV too high.", "Energies are from the Fermi level, and states are counted down to −12 eV, or −17 for Zr 4d and Zn 3d. A shell may have gaps between its marks, so its centre is a mean and needn't be a level. Weight in a distant band can pull a mark far out, and the centre too.", "Densities of states are of both spins, and are converged to about 5%, except beside narrow peaks and in dips. Those at the Fermi level are averaged over about 0.1 eV, so beside a steep edge they take in its tail.", "The rest of the states lies in shells that aren't named, such as most elements' outer s, or in no orbital, as between the atoms. Most metals' empty p shells aren't projected on, so their neighbours' counts and shares take in part of that weight."], "structure": {"cell": {"a": 7.755, "c": 5.254}, "sites": [["Zr", "6g", 0.2569, 0, 0.25], ["Rh", "6g", 0.6058, 0, 0.25], ["Zn", "4d", "1/3", "2/3", 0]], "relaxed_in": "r²SCAN", "starting_structure": "a calculated one from the Alexandria database"}, "values": {"filled_shells": {"Zr 4d": {"electrons_per_atom": 3.0, "centre_eV": -2.37, "lower_mark_eV": -4.5, "upper_mark_eV": -0.4}, "Rh 4d": {"electrons_per_atom": 8.5, "centre_eV": -2.88, "lower_mark_eV": -4.2, "upper_mark_eV": -1.5}, "Zn 3d": {"electrons_per_atom": 10.0, "centre_eV": -7.24, "lower_mark_eV": -7.6, "upper_mark_eV": -6.8}}, "states_at_the_fermi_level_per_eV_per_atom": 0.69, "mean_states_per_eV_per_atom_in_ranges_from_the_fermi_level": {"−1.5 to 0 eV": 0.6, "−0.3 to 0 eV": 0.6, "0 to 0.3 eV": 0.71, "0 to 1.5 eV": 0.63}, "shares_at_the_fermi_level_percent": {"Zr 4d": 52, "Rh 4d": 20, "Zn 3d": 1, "the rest": 28}, "states_at_the_fermi_level_per_eV_per_atom_of_its_element": {"Zr 4d": 0.95, "Rh 4d": 0.36, "Zn 3d": 0.015}}, "ground_state": {"method": "r²SCAN", "program": "our DFT code", "energy_above_hull_meV_per_atom": 99, "magnetic_order": "none"}, "notes_on_the_results": {"notes": ["Within 1.5 eV of the Fermi level the density of states, per eV and atom and averaged over about 0.1 eV, is highest (0.86) at +0.45 eV. It stays above half of that from −1.38 to +0.72 eV. Within 1.5 eV of the Fermi level it is lowest (0.39) at +0.90 eV."]}, "run_times": {"this_property": ["Our DFT code, r²SCAN single point with density of states (16 atoms, 252 k-points, 1,300-point k-mesh for the density of states): 34 s on 16 vCPUs (Intel Xeon)."]}}